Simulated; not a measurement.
{"formula": "BaNbSbO6", "space_group": "P-31c", "property": "point defect", "of": {"defect": "W on Nb's site"}, "method": {"name": "HSE06 supercell at one k-point, with the atoms held where r²SCAN left them after a search in PBEsol, and corrected for its size", "program": "VASP 6.6.1, with our DFT code for the band gap and the permittivities, and pydefect 0.10.1 for the correction"}, "notes": ["Charges from +1 to −1 were calculated, in a supercell of 72 atoms whose images lie 10.7 Å apart. There, at one mean-value k-point, away from Γ, VASP relaxed ten defect structures with PBEsol, and then, with r²SCAN, the best at each charge that the defect held. A relaxation stops, often at its first step in the second functional, once it is predicted to gain under 4 meV more in the first or 8 meV in the second, and that gain is counted. One that runs out of steps may have up to 50 meV left. The size correction (after Kumagai and Oba) uses a static permittivity of 12.2 to 15.5 by axis.", "Where W has a partly filled d or f shell, its levels are less sure, since its structures and spins come from semilocal functionals, and a hybrid too can misplace such a shell.", "Only the nearest neighbours are listed, so longer bonds may be left out.", "In such a compound of Nb, HSE06's gap may be too wide as well as too narrow, and the levels' depths err with it.", "The remaining notes are on the crystal's structure and ground state.", "In a wide-gap oxide of Ti, V, Nb, Ta, Mo or W, the gap in r²SCAN is typically 0 to 15% below the measured edge of absorption, by our tests."], "structure": {"cell": {"a": 5.368, "c": 11.401}, "sites": [["Ba", "2b", 0, 0, 0], ["Nb", "2c", "1/3", "2/3", 0.25], ["Sb", "2d", "2/3", "1/3", 0.25], ["O", "12i", 0.0012, 0.393, 0.6523]], "relaxed_in": "r²SCAN", "starting_structure": "a calculated one from the Alexandria database"}, "values": {"host_band_gap_eV": 4.21, "stable_charges": [1, 0, -1], "transition_levels": [{"charges": "+1/0", "above_valence_band_eV": 3.21, "below_conduction_band_eV": 1.0}, {"charges": "0/-1", "above_valence_band_eV": 4.02, "below_conduction_band_eV": 0.19}]}, "ground_state": {"method": "r²SCAN", "program": "our DFT code", "energy_above_hull_meV_per_atom": 47, "magnetic_order": "none"}, "notes_on_the_results": {"notes": ["VASP then ran HSE06 on three of the defect's structures and on the perfect cell, with the atoms held. Those are the states that were stable in r²SCAN or might become so, with any other spin that lay lowest in PBEsol but that neither of the two could hold, and the hybrid hasn't tested any other charge. The valence-band top is the perfect cell's highest level, moved by r²SCAN's step from its k-point to the true top, and the gap of 4.2 eV is HSE06's by our DFT code. These values leave out spin–orbit coupling, which hardly changes the ground state's gap.", "As the Fermi level rises through the gap, the defect's charge goes from +1 to 0, then −1. (+1/0) lies 3.21 eV above the valence-band top and 1.00 eV below the conduction-band bottom. (0/−1) lies 4.02 eV above the valence-band top and 0.19 eV below the conduction-band bottom.", "Counting from the valence-band top, the study from r²SCAN's energies, in the same gap, has (+1/0) at 3.30 eV; (0/−1) at 3.93 eV.", "At a charge of +1, it has 6 O at 1.93 Å, where Nb had 6 O at 2.00 Å. At a charge of 0, with one unpaired electron and 74% of the atoms' spin on one W, it has 6 O at 1.95 Å, where Nb had 6 O at 2.00 Å. At a charge of −1, it has 6 O at 1.85 to 1.99 Å, where Nb had 6 O at 2.00 Å."], "on_the_method": {"known_error": "Twenty donors' levels were 0.13 eV from measured ones on average, but the eight deeper than 0.1 eV were 0.3 off and the worst 1.2."}}, "run_times": {"this_property": ["Our DFT code, r²SCAN single point (18 atoms, 48 k-points): 11 s on 4 vCPUs (AMD EPYC).", "Our DFT code, HSE06 single point (18 atoms, 32 k-points): 29 s on 16 vCPUs (AMD EPYC).", "Our DFT code, r²SCAN single point with band energies (18 atoms, 75 k-points, bands at 4 k-points): 9 s on 4 vCPUs (AMD EPYC).", "Our DFT code, r²SCAN DFPT Γ-point phonons, permittivity and Born charges with their ground state (18 atoms, 48 k-points, further k-points of its own for the field's response): 33 s on 16 vCPUs (AMD EPYC).", "pydefect, finite-size charge corrections, 11 runs: 2 to 3 s each on 4 vCPUs, summing to 24 s.", "Its runs, timed or not, include those on the perfect crystal, and the semilocal search for the defect's structures."]}}